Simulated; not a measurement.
{"formula": "SnB2O3F2", "space_group": "P31m", "property": "point defect", "of": {"defect": "F on O's site"}, "method": {"name": "HSE06 supercell at one k-point, with the atoms held where r²SCAN+rVV10 left them after a search in PBEsol, and corrected for its size", "program": "VASP 6.6.1, with our DFT code for the band gap and the permittivities, and pydefect 0.10.1 for the correction"}, "notes": ["Charges from +1 to −3 were calculated, in a supercell of 96 atoms whose images lie 10.1 Å apart. There, at one mean-value k-point, away from Γ, VASP relaxed 18 defect structures with PBEsol, and then, with r²SCAN+rVV10, the best at each charge that the defect held. A relaxation stops, often at its first step in the second functional, once it is predicted to gain under 4 meV more in the first or 8 meV in the second, and that gain is counted. One that runs out of steps may have up to 50 meV left. The size correction (after Kumagai and Oba) uses a static permittivity of 8.9 to 12.7 by axis.", "A charge more negative than −1 would be unusual for this defect, and isn't counted. Its last electrons may be trapped on the host's atoms beside it.", "Only the nearest neighbours are listed, so longer bonds may be left out.", "The remaining notes are on the crystal's structure and ground state.", "The gap in r²SCAN+rVV10 is typically 20 to 30% too narrow, by our tests."], "caution": "Some of these results are doubtful; see the notes after them.", "structure": {"cell": {"a": 4.497, "c": 4.67}, "sites": [["Sn", "1a", 0, 0, 0], ["B", "2b", "1/3", "2/3", 0.4104], ["O", "3c", 0.3924, 0, 0.3059], ["F", "2b", "1/3", "2/3", 0.7148]], "relaxed_in": "r²SCAN+rVV10", "starting_structure": "a calculated one from the Open Quantum Materials Database"}, "values": {"host_band_gap_eV": 5.8, "stable_charges": [1, -1], "further_charges_may_be_stable": true, "transition_levels": [{"charges": "+1/-1", "above_valence_band_eV": 4.51, "below_conduction_band_eV": 1.29}]}, "ground_state": {"method": "r²SCAN+rVV10", "program": "our DFT code", "energy_above_hull_meV_per_atom": 0, "magnetic_order": "none"}, "notes_on_the_results": {"notes": ["VASP then ran HSE06 on five of the defect's structures and on the perfect cell, with the atoms held. Those are the states that were stable in r²SCAN or might become so, and the hybrid hasn't tested any other charge. The valence-band top is the perfect cell's highest level, moved by r²SCAN's step from its k-point to the true top, and the gap of 5.8 eV is HSE06's by our DFT code. These values leave out spin–orbit coupling, which narrows the ground state's gap by 0.05 eV.", "The study in r²SCAN has these doubts. At a charge of −3, but for the move of the conduction-band bottom to HSE06's, electrons are bound hardly more deeply than in the perfect crystal, if at all, and may lie on the host. So that charge isn't counted. By this method an electron also traps itself in the perfect crystal, by 0.71 eV, so no more than the rest of its depth binds it to the defect. Whether a charge more negative than −1 is stable isn't known, since that turns on an energy that this method can't give. The hybrid ran only on its structures, so a level beside a charge of −3 isn't settled here either.", "As the Fermi level rises through the gap, the defect's charge seems to go from +1 to −1, then −3. (+1/−1) lies 4.51 eV above the valence-band top and 1.29 eV below the conduction-band bottom. It takes more than one electron at once (negative U), and there the charge 0 lies 0.33 eV higher. (−1/−3) isn't settled, and came out 5.21 eV above the valence-band top and 0.59 eV below the conduction-band bottom. It takes more than one electron at once, but there the charge −2 lies 0.05 eV higher, so near that a negative U isn't shown.", "Counting from the valence-band top, the study from r²SCAN+rVV10's energies, in the same gap, has (+1/0) at 4.16 eV; (0/−1) unsettled at 4.77 eV; (−1/−3) at 5.09 eV. That study's energy at a charge of 0 isn't plain r²SCAN's, whose self-interaction tends to spread a carrier. The trapped electron's energy is taken from its orbital, as calculated in the same structure without that carrier. Not all of that study's levels are settled.", "At a charge of +1, it has 2 B at 1.62 Å, where O had 2 B at 1.47 Å and 1 Sn at 2.27 Å (of which 1 Sn is now 2.66 Å away). At a charge of −1, it has 1 B at 1.45 Å and 1 Sn at 2.39 Å, where O had 2 B at 1.47 Å and 1 Sn at 2.27 Å (of which 1 B is now 2.74 Å away), and lies 0.3 Å off the site, and one B atom has moved 1.0 Å away from the defect's site. At a charge of −3, it has 2 B at 1.57 to 1.75 Å, where O had 2 B at 1.47 Å and 1 Sn at 2.27 Å (of which 1 Sn is now 2.63 Å away), and lies 0.8 Å off the site, and 4 Sn atoms have moved 0.7 to 0.9 Å off their sites.", "With self-interaction taken out, the study in r²SCAN traps an electron 1.64 eV from the conduction-band bottom, at a charge of 0. Methods can differ by half an eV or more on such a carrier, even on one structure.", "HSE06 often makes so wide a gap too narrow, by a few tenths of an eV or, in the widest, by over 2 eV, so levels may lie further from one edge or both than is given, and one just inside the true gap may be missed."], "on_the_method": {"known_error": "This sort of defect wasn't checked systematically, but donors' levels deeper than 0.1 eV were 0.3 eV from measured ones on average, and anion vacancies' 0.5 eV."}}, "run_times": {"this_property": ["Our DFT code, r²SCAN single point (8 atoms, 5×5×5 k-mesh): 3 s on 4 vCPUs (Intel Xeon 6975P-C).", "Our DFT code, r²SCAN single point (8 atoms, 648 k-points): 11 s on 4 vCPUs (Intel Xeon).", "Our DFT code, r²SCAN single point with band energies, 3 runs (8 atoms): from 6 s (5×5×5 k-mesh, bands at 24 k-points) to 11 s (5×5×5 k-mesh, bands at 108 k-points) on 4 vCPUs (Intel Xeon), summing to 24 s.", "Our DFT code, HSE06 single point with band energies (8 atoms, 81 k-points, bands at 3 k-points): 16 s on 16 vCPUs (Intel Xeon).", "Our DFT code, r²SCAN DFPT Γ-point phonons, permittivity and Born charges with their ground state (8 atoms, 5×5×5 k-mesh, further k-points of its own for the field's response): 33 s on 4 vCPUs (Intel Xeon).", "pydefect, finite-size charge corrections, 27 runs: 2 to 5 s each on 4 vCPUs, summing to 67 s.", "Its runs, timed or not, include those on the perfect crystal, and the semilocal search for the defect's structures."]}}